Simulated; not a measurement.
{"formula": "CsTi3Bi5", "space_group": "P6/mmm", "property": "relaxed structure and ground state", "method": {"name": "r²SCAN", "program": "VASP 6.6.1", "in_general": "The crystal is relaxed with density functional theory in VASP, a plane-wave PAW code, using r²SCAN, a meta-GGA functional, with spin. DFT starts from a learned potential's guess (PET-MAD or PET-OMat) where that lies near the starting structure, and from the starting structure too where the guess goes far. A few collinear magnetic orders are tried wherever a moment survives, and the relaxation keeps the starting symmetry unless such an order lowers it. All this is at 0 K, for perfectly ordered crystals, without zero-point energy, spin–orbit coupling, a Hubbard U or long-range dispersion forces. VASP gives the energies, forces and stresses, and our own optimiser moves the atoms and the cell, with the stress corrected for the finite cutoff."}, "structure": {"cell": {"a": 5.801, "c": 9.755}, "sites": [["Cs", "1a", 0, 0, 0], ["Ti", "3g", 0.5, 0, 0.5], ["Bi", "1b", 0, 0, 0.5], ["Bi", "4h", "1/3", "2/3", 0.2504]], "relaxed_in": "r²SCAN", "starting_structure": "a calculated one from the Open Quantum Materials Database", "before_relaxation": {"space_group": "P6/mmm", "cell": {"a": 5.799, "c": 9.372}, "sites": [["Cs", "1a", 0, 0, 0], ["Ti", "3g", 0.5, 0, 0.5], ["Bi", "1b", 0, 0, 0.5], ["Bi", "4h", "1/3", "2/3", 0.2387]]}}, "values": {"volume_Å3_per_atom": 31.59, "density_g_per_cm3": 7.72, "formation_energy_eV_per_atom": -0.386, "cohesive_energy_eV_per_atom": 3.28, "band_gap_eV": 0.0, "magnetic_order": "none"}, "notes_on_the_results": {"notes": ["Relaxed CsTi₃Bi₅: space group P6/mmm, 9 atoms in the primitive cell, 31.59 Å³ per atom, 7.72 g/cm³", "Neighbours: Cs has 12 Bi at 4.15 Å [2 more Bi at 4.88 Å]. Ti has 4 Ti at 2.90 Å and 6 Bi (2 at 2.90 and 4 at 2.96 Å). Bi1 has 6 Ti at 2.90 Å. Bi2 has 3 Ti at 2.96 Å, 3 Bi at 3.35 Å and 3 Cs at 4.15 Å [3 more Bi at 4.14 Å].", "Formation energy: −0.386 eV per atom, from bcc Cs (space group Im-3m), ω-Ti (space group P6/mmm, lower in r²SCAN than its usual form) and rhombohedral Bi (space group R-3m).", "Magnetism: no moments. No lower state came from starting with parallel spins.", "Band gap (r²SCAN): none, so it is a metal. The density of states at the Fermi level, averaged over about 0.1 eV, is 0.64 per eV per atom."]}, "run_times": {"this_calculation": ["The learned potential PET-MAD, first guess at the structure, which DFT may not use (9 atoms): 19 s on 4 vCPUs (AMD EPYC).", "VASP, r²SCAN single point, 4 runs (9 atoms): from 4.8 min (144 k-points, light settings) to 14 min (144 k-points, spin-polarised, light settings) on 4 vCPUs (AMD EPYC), summing to 33 min.", "The learned potential PET-OMat, finite-difference Hessian to precondition DFT's relaxation, 2 runs (9 atoms): 7 to 8 s each on 4 vCPUs (Intel Xeon).", "VASP, r²SCAN relaxation, 2 runs (9 atoms): 6.0 min (75 k-points, 4 steps) and 8.1 min (196 k-points, 3 steps) on 16 vCPUs (AMD EPYC).", "VASP, r²SCAN single point with band energies (9 atoms, 196 k-points, bands at 60 k-points): 6.1 min on 16 vCPUs (Intel Xeon).", "Together these used 7.6 vCPU-hours."]}}